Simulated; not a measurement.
{"formula": "Ca3Cu2Zn2P4", "space_group": "P-3m1", "property": "band gap", "method": {"name": "HSE06, without phonons or spin–orbit coupling, but for the values that name the coupling", "program": "dft", "known_error": "In our tests on 80 compounds of Cu or Ag, HSE06 missed the measured gap by 0.35 eV on average, and was usually too narrow."}, "structure": {"cell": {"a": 4.014, "c": 14.676}, "sites": [["Ca", "1a", 0, 0, 0], ["Ca", "2c", 0, 0, 0.268], ["Cu", "2d", "1/3", "2/3", 0.1352], ["Zn", "2d", "1/3", "2/3", 0.5621], ["P", "2d", "1/3", "2/3", 0.3904], ["P", "2d", "1/3", "2/3", 0.8658]], "relaxed_in": "r²SCAN", "starting_structure": "a measured one from the Crystallography Open Database"}, "values": {"band_gap_eV": 0.65, "gap_type": "indirect", "valence_top_at": "Γ", "conduction_bottom_at": "L", "least_direct_gap_eV": 1.13, "least_direct_gap_at": "Γ", "band_gap_with_spin_orbit_eV": 0.64}, "ground_state": {"method": "r²SCAN", "program": "dft", "energy_above_hull_meV_per_atom": 0, "band_gap_eV": 0.18, "magnetic_order": "none"}, "notes_on_the_results": {"notes": ["The gap with spin–orbit coupling is HSE06's, less the 0.01 eV that the coupling takes from the gap in r²SCAN on this structure."]}, "run_times": {"this_property": ["HSE06 single point with band energies (11 atoms, 98 k-points, bands at 1 k-point): 79 s on 16 vCPUs (Intel Xeon).", "r²SCAN+SOC single point with band energies (11 atoms, 98 k-points, with a search for the band edges): 2.6 min on 16 vCPUs (Intel Xeon).", "Together these used 63 vCPU-minutes.", "Of these, the runs added for a study of the band edges with spin–orbit coupling used 42 vCPU-minutes."]}}